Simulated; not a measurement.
{"step": "Si–H–Si → Si–Si + H on a nearby anion, in a cell of charge +1", "site": "one of the stack's own Si–Si bonds", "place": "1.5 Å into the Si₀.₇₅Ge₀.₂₅ from interface 1, strained Si₀.₇₅Ge₀.₂₅(001) under SiO₂", "stack": "SiO₂ on strained Si₀.₇₅Ge₀.₂₅(001)", "series": ["the reactions of one bond (at Si90–Si98, one of the stack's own Si–Si bonds) in a stack of SiO₂ on strained Si₀.₇₅Ge₀.₂₅(001), by the reagent"], "model": "The clean cell has 208 atoms and is 10.9 × 10.9 Å in the plane. It repeats 18 Å of Si₀.₇₅Ge₀.₂₅ and 12 Å of amorphous SiO₂, with no vacuum. In the plane the Si₀.₇₅Ge₀.₂₅ has r²SCAN's lattice constant of Si (a = 5.444 Å). The alloy is ordered, but its atoms that bond to the film's anions are all Si, and so are those that bear H. Its band edges are those of a 16-atom cell of another order, which in r²SCAN lay within 0.06 eV (about 10% of the gap) of the mean of six random 64-atom ones. The film is one small, fully bonded network of about 2.2 g/cm³, which stands in for the glass. The channel's atoms with one, two and three bonds to O number 2, 5 and 2 at interface 1, and 2, 5 and 0 at interface 2. The cell has the bonds of a model of SiO₂ on Si(001). That is one of 48 networks that were annealed by switching bonds under a model of springs, with six H atoms on chosen sorts of site. The learned potential PET-MAD relaxed the lowest, and r²SCAN chose among eight for a low energy, a clean gap, a small field in the channel and a usual density. The cell was aged until 47 anneals and pushes with PET-MAD proposed nothing that r²SCAN put 0.01 eV lower. r²SCAN then relaxed its atoms and its period. A real interface has many local structures, and this is only one. The disorder of so small a cell leaves a built-in field of about 0.5 V/nm in the film, in HSE06, which shifts its levels with depth. The alloy's order has two planes of pure Si and two of half Ge in turn, which a trend with depth will follow. The three planes beside interface 2 have no Ge.", "method": "Plane-wave PAW DFT in our DFT code, with waves that fade out about a cutoff of 510 eV and end at 561, the one k-point (¼, ¼, ¼) and 0.01 eV of Gaussian smearing. A model of springs sketched routes for this step, with its possible partners and the sides from which they meet. A learned potential followed those, and proposed 3 routes. The meta-GGA r²SCAN took a single point at each one's top, and relaxed the ends of each, with all atoms free in a fixed lattice. It ran a climbing-image nudged elastic band of five inner images on 3 of them, and the one with about the lowest top is given, with a preference for the named bonds and for low ends. The screened hybrid HSE06 then relaxed that route's ends and band again. The values in the double range-separated hybrid HISS are single points on HSE06's structures. A charge's periodic images are removed by this study's own solution of Komsa and Pasquarello's model for layered dielectrics. A band edge is the bulk's in the same functional, lined up by the potential in its layer. Every functional's start, top and end were solved with a search for lower electronic states. This is one step at one site of one model, and another mechanism can be lower. The energies have no vibrations, tunnelling or temperature.", "known_errors": "Against 10 measured activation energies of H₂'s reaction with dangling bonds and of the H's loss, with zero-point terms, HSE06 was 0.35 eV off on average (16% of their size). That missed our marks, but beat predicting no change between like cases. The others' mean misses were: HISS 0.36 eV (17%), r²SCAN 0.39 eV (18%). At the Si and Ge of a channel, its barriers counted from H₂ in the gas were on average 0.33 eV too low (21%), and its energies to free an H atom 0.48 eV too high (18%). Some of the measured barriers count from H₂ dissolved in the oxide, which could move that first error by 0.1 eV (6%) either way. Those are all in Si, SiGe, SiC or SiO₂, and no other material's, passivant's or step's energy was checked. In 162 cases drawn at random, a wider search from another seed found a top over 0.1 eV lower in r²SCAN for 11, by up to 1.05 eV (65% of its barrier). In 124 cases, VASP's r²SCAN barrier on the same structures differed by 0.01 eV on average (0.9%).", "conventions": "The reaction energy is the end's less the start's. Each is this route's own local minimum, with the reactants or the products side by side, and their lowest form can lie well under it. Atoms keep their numbers in the clean stack, but for added ones and the site's own H, which follow those, and z runs across the layers. Each near atom is given in one periodic image, so a bond may cross the cell's edge. An IAO charge is an atom's charge in our DFT code's intrinsic atomic orbitals. This thin cell's gap is wider than the bulk's, so it can hold a carrier on atoms that it would leave in a thick layer.", "bonds_in_HSE06": {"broken": ["Si90–H209", "Si98–H209"], "formed": ["Si90–Si98", "O108–H209"]}, "barrier_eV": {"HSE06": 1.88, "HISS": 2.04, "r²SCAN": 1.87}, "reverse_barrier_eV": {"HSE06": 1.63, "HISS": 1.78, "r²SCAN": 1.52}, "reaction_energy_eV": {"HSE06": 0.25, "HISS": 0.26, "r²SCAN": 0.35}, "agreement_of_the_functionals": {"spread_of_the_barrier": "0.17 eV, or 9% of HSE06's barrier", "all_give_the_reaction_energy_one_sign": true}, "paths": {"HSE06": {"distance_along_it_angstrom": [0.0, 0.55, 1.1, 1.72, 2.29, 3.01, 3.68], "uncorrected_energy_eV": [0.0, 0.06, 0.36, 1.12, 1.89, 0.57, 0.23], "lengths_angstrom": {"Si90–Si98": [2.98, 3.0, 3.04, 2.88, 2.62, 2.42, 2.34], "Si90–H209": [1.64, 1.61, 1.58, 1.58, 1.68, 2.17, 2.51], "Si98–H209": [1.59, 1.6, 1.55, 1.51, 1.72, 2.25, 2.58], "O108–H209": [2.32, 2.29, 2.09, 1.72, 1.27, 0.96, 0.97]}}, "r²SCAN": {"distance_along_it_angstrom": [0.0, 0.55, 1.2, 1.7, 2.31, 3.02, 3.74], "uncorrected_energy_eV": [0.0, 0.06, 0.46, 1.08, 1.88, 0.68, 0.34], "lengths_angstrom": {"Si90–Si98": [2.96, 2.99, 3.03, 2.89, 2.61, 2.42, 2.34], "Si90–H209": [1.61, 1.59, 1.57, 1.57, 1.69, 2.18, 2.54], "Si98–H209": [1.6, 1.6, 1.54, 1.51, 1.72, 2.26, 2.59], "O108–H209": [2.33, 2.3, 2.04, 1.75, 1.27, 0.97, 0.97]}}}, "hydrogen's_vibrations_in_r²SCAN": {"moving_atoms_with_all_others_held": ["H209"], "harmonic_modes_per_cm": {"start": [651, 1187, 1915], "top": ["1200i", 573, 1729], "end": [355, 1043, 3550]}, "zero_point_energy_to_add_eV": {"barrier": {"H": -0.09, "D": -0.064}, "reverse_barrier": {"H": -0.164, "D": -0.116}, "reaction_energy": {"H": 0.074, "D": 0.052}}}, "rates": {"about": "Estimates as (kT/h) exp(−barrier/kT), with any zero-point term above, and with no entropy or tunnelling. They are for atoms that already lie as at that end, so the supply of a reactant isn't in them. A barrier under 0.15 eV has none, nor has a path with no top between its ends, or an end that is held or that lies over a dip. The isotope ratio is from the harmonic partition functions of the modes above. An error of 0.1 eV is a factor of 18 at 125 °C, and of 6 at 400 °C.", "forward at 125 °C": {"log10_per_second": {"HSE06": -9.7, "HISS": -11.8, "r²SCAN": -9.6}, "spread_in_decades": 2.2, "rate_over_that_with_D_for_every_moving_H": 2.2}, "forward at 400 °C": {"log10_per_second": {"HSE06": -0.3, "HISS": -1.5, "r²SCAN": -0.2}, "spread_in_decades": 1.3, "rate_over_that_with_D_for_every_moving_H": 1.7}, "reverse at 125 °C": {"log10_per_second": {"HSE06": -5.6, "HISS": -7.5, "r²SCAN": -4.2}, "spread_in_decades": 3.3, "rate_over_that_with_D_for_every_moving_H": 4.5}, "reverse at 400 °C": {"log10_per_second": {"HSE06": 2.2, "HISS": 1.0, "r²SCAN": 3.0}, "spread_in_decades": 2.0, "rate_over_that_with_D_for_every_moving_H": 2.6}}, "electrons_in_HSE06": {"gap of Si₀.₇₅Ge₀.₂₅, eV": 0.91, "start": {"iao_charges": {"H209": -0.19, "Si90": 0.78, "Si98": 1.32, "O108": -0.89}}, "top": {"iao_charges": {"H209": 0.21, "Si90": 0.56, "Si98": 1.06, "O108": -0.82}, "localised orbitals over the valence edge of Si₀.₇₅Ge₀.₂₅": [{"eV": 0.91, "spin": "both", "filling": 0.0, "largest_shares": {"Si90": 0.17, "H209": 0.06, "Si82": 0.04, "Si81": 0.04}}]}, "end": {"iao_charges": {"H209": 0.43, "Si90": 0.33, "Si98": 1.05, "O108": -0.73}}}, "ends_in_HSE06": {"start": [{"atom": "H209", "bonds_angstrom": {"Si98": 1.589, "Si90": 1.638}, "bond_angles_degrees": [134.5]}, {"atom": "Si90", "bonds_angstrom": {"H209": 1.638, "O108": 1.679, "Si82": 2.363, "Si81": 2.364}, "bond_angles_degrees": [88.6, 88.9, 95.9, 109.7, 115.7, 134.5]}, {"atom": "Si98", "bonds_angstrom": {"H209": 1.589, "O203": 1.594, "O208": 1.606, "Ge95": 2.299}, "bond_angles_degrees": [92.3, 106.9, 109.5, 112.0, 115.0, 118.1]}, {"atom": "O108", "bonds_angstrom": {"Si97": 1.65, "Si90": 1.679}, "bond_angles_degrees": [104.6]}], "end": [{"atom": "H209", "bonds_angstrom": {"O108": 0.968}}, {"atom": "Si90", "bonds_angstrom": {"O108": 1.921, "Si98": 2.336, "Si82": 2.364, "Si81": 2.369}, "bond_angles_degrees": [84.2, 106.9, 108.8, 112.3, 121.2, 121.9]}, {"atom": "Si98", "bonds_angstrom": {"O203": 1.634, "O208": 1.65, "Ge95": 2.291, "Si90": 2.336}, "bond_angles_degrees": [101.4, 107.0, 107.7, 109.5, 115.1, 115.5]}, {"atom": "O108", "bonds_angstrom": {"H209": 0.968, "Si97": 1.726, "Si90": 1.921}, "bond_angles_degrees": [114.9, 116.6, 122.9]}]}, "near_atoms_in_HSE06_angstrom": {"start": {"H209": [0.77, 0.3, -1.37], "O108": [-0.85, -0.67, 0.0], "Si90": [-0.46, -0.76, -1.64], "Si98": [1.11, 1.34, -0.23], "O203": [1.81, 0.52, 0.95], "O208": [-0.21, 2.13, 0.2], "Si97": [-2.38, -1.27, 0.1], "O107": [-2.06, -2.27, -1.19], "Si81": [-1.7, 0.65, -3.07], "Si99": [-1.39, 3.17, -0.32], "Si123": [3.16, 0.01, 1.72], "Si82": [1.03, -2.08, -2.91], "H106": [-0.17, -3.74, 0.36], "O157": [0.11, -0.39, 3.84], "Ge95": [2.65, 2.42, -1.55], "O197": [-2.81, -2.17, 1.35], "Ge91": [-3.0, 2.02, -1.62], "Si102": [-4.03, 0.28, -0.4], "O177": [-2.46, -0.75, 3.45], "Si124": [-1.37, -0.01, 4.39], "Si84": [1.09, 3.48, -3.03], "Si76": [-0.26, 2.02, -4.34], "Si85": [3.79, 0.74, -2.89], "O152": [4.33, 1.14, 1.72], "Si77": [2.35, -0.61, -4.24], "Ge103": [3.81, 3.87, 0.12]}, "top, those over 0.1 Å from the start": {"H209": [0.0, 0.0, 0.0], "O108": [-0.84, -0.94, 0.02], "Si90": [-0.2, -0.53, -1.58], "O203": [1.93, 0.76, 1.02], "O208": [-0.13, 2.3, 0.26], "Si97": [-2.45, -1.41, 0.05], "O107": [-2.17, -2.47, -1.14], "Ge95": [2.6, 2.33, -1.64], "O197": [-2.92, -2.2, 1.37], "O152": [4.46, 1.07, 1.81], "Ge103": [3.74, 3.75, 0.11]}, "end, those over 0.1 Å from the start": {"H209": [-0.47, -0.39, 0.89], "O108": [-0.85, -0.83, 0.12], "Si90": [-0.08, -0.4, -1.59], "Si98": [1.08, 1.24, -0.39], "Si97": [-2.49, -1.37, 0.06], "O107": [-2.1, -2.4, -1.11], "O157": [0.07, -0.39, 3.74], "O197": [-2.92, -2.16, 1.38]}}, "other_routes_in_r²SCAN": ["Its top lies 0.10 eV over the given one's.", "Its top lies 0.15 eV over the given one's."], "run_times": ["r²SCAN relaxation in our DFT code (208 atoms): 37 s on 16 vCPUs (AMD EPYC).", "r²SCAN single point with a search for lower states in our DFT code, 4 runs (208 to 209 atoms): 97 to 266 s each on 16 vCPUs (AMD EPYC, Intel Xeon 6975P-C, Intel Xeon Platinum 8488C).", "sketches of the reaction's routes from a model of springs: 5 s on 2 vCPUs (AMD EPYC).", "searches for saddles and their ends with a learned potential, and not DFT (209 atoms): 28 s on one shared H100.", "r²SCAN single point in our DFT code, 3 runs (209 atoms): 34 to 42 s each on 16 vCPUs (AMD EPYC, AMD EPYC 9755, Intel Xeon 6975P-C).", "r²SCAN relaxation of a reaction's end in our DFT code, 6 runs (209 atoms): 66 to 107 s each on 16 vCPUs (AMD EPYC, Intel Xeon).", "r²SCAN elastic band in our DFT code, 3 runs (209 atoms): 777 to 1,251 s each on 16 vCPUs (AMD EPYC 9755, Intel Xeon).", "HSE06 relaxation in our DFT code (208 atoms): 221 s on 16 vCPUs (AMD EPYC).", "HSE06 single point with a search for lower states in our DFT code (208 atoms): 34 s on one H100.", "HSE06 relaxation of a reaction's end in our DFT code, 2 runs (209 atoms): 169 to 395 s each on 16 vCPUs (AMD EPYC, AMD EPYC 9755).", "HSE06 elastic band in our DFT code (209 atoms): 1,520 s on 32 vCPUs (Intel Xeon).", "HSE06 single point with a search for lower states in our DFT code, 3 runs (209 atoms): 480 to 1,027 s each on 32 vCPUs (AMD EPYC, Intel Xeon).", "HISS single point with a search for lower states in our DFT code, 3 runs (209 atoms): 431 to 646 s each on 32 vCPUs (AMD EPYC, Intel Xeon).", "HISS single point with a search for lower states in our DFT code (208 atoms): 58 s on one H200.", "r²SCAN displacements of hydrogen in our DFT code, 3 runs (209 atoms): 151 to 212 s each on 16 vCPUs (AMD EPYC, AMD EPYC 9755, Intel Xeon 6975P-C)."]}